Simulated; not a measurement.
{"fragment": "CCHCHCHCCHC", "formula": "C7H4", "face": "Rh(111)", "about": "Part of a network of reactions for the thermal atomic layer deposition of Rh on itself. The slab was cut from the crystal at rev-vdW-DF2's lattice (a = 3.811 Å), and is 6.6 Å thick, with its lowest 50% of atoms held. In rev-vdW-DF2's tests of this slab with Cl, CO and an adatom, a finer k-mesh than the energies' moved an energy of adsorption by up to 0.01 eV (0.6%), a wider cell (where the site was the same) by 0.04 eV (2.1%), and more held layers by 0.06 eV (3.0%), where the percentages are of those energies' mean size. The clean slab has no moment in rev-vdW-DF2, but r²SCAN+rVV10 has a magnetic state that is 3 meV an atom lower, which isn't used.", "method": "Plane-wave PAW DFT. rev-vdW-DF2 made the structures and vibrations, from starts that learned potentials proposed, and r²SCAN+rVV10, optB88-vdW and RPBE are single points on those structures. optB88-vdW is close kin to rev-vdW-DF2, so their agreement shows little, and RPBE has no dispersion, so it binds large fragments too weakly. A star marks what is adsorbed. Each fragment is alone in its cell on a clean face, where a film that grows is crowded and rough. Energies are electronic, with no zero-point energy unless they say so. The slab is Rh64, with its lowest 32 atoms held, in a cell of 1.01 nm² by 25 Å, with a dipole correction. Its k-mesh is 2×2 shifted for structures and 3×3 shifted for energies, which are extrapolated from a Gaussian smearing of 0.2 eV. Each energy had a search for lower electronic states. rev-vdW-DF2's also tested for a magnet, and the other methods have spin only where it found one. Free molecules and solids were relaxed in rev-vdW-DF2 too, in cells and meshes of their own, and each method has one cutoff for them and the slab. Atoms count as bonded within 1.22 times the sum of their covalent radii plus 0.1 Å, and hollows of different stacking aren't told apart. Wavenumbers are with the slab held still, so by the reduced mass the stretch of a bond to one of its atoms is too low, by up to about half where that atom is much the lighter.", "search": "The learned potential PET-MAD relaxed 112 starts, which were made by docking it at random sites. It then tried 96 changes to the lowest. Another learned potential relaxed 144 more starts. DFT relaxed 5 of the proposed structures.", "known_errors": ["Against 9 binding energies of H, O and small molecules on Ru, Rh and Ir, derived from measurements, the mean absolute error was 0.33 eV (29% of the mean size) in rev-vdW-DF2, 0.49 (43%) in r²SCAN+rVV10, 0.33 (29%) in optB88-vdW and 0.29 (25%) in RPBE. In rev-vdW-DF2, all of them were too strong. RPBE's error is mostly that of NH₃ and two alkanes, which it binds too weakly or not at all. In rev-vdW-DF2, 7 differences between them of over 0.2 eV (0.61 on average) were 25% off, and 100% had the right sign. So rev-vdW-DF2 missed our pass mark (0.2 eV and 25%, with differences under 50% off and 85% right in sign). Trends between faces are barely tested. No measured case had a halogen, a precursor or a large ligand, or was on Mo or a compound.", "A random 75 early fragments were searched again, about three times as hard and from another seed. In rev-vdW-DF2 that found a state over 0.1 eV lower (3% of a mean formation energy) in 6 of them, by at most 0.8 eV. The larger ones among them had had about 50 to 65 starts on PET-MAD, where later ones have 112."], "first_starts_that_became_something_else_on_PET-MAD": {"cyclo[C(CHC)CCHCHCH]*": 9, "cyclo[CCH(C)CHCHCCH]*": 2, "cyclo[C(CHCHCHC)CCH]*": 2, "[C]1[CH][C][CH]2[CH][C][CH]12*": 1, "others": 4}, "formation_energy_eV": {"reaction": "7 CH4(g) → CCHCHCHCCHC* + 12 H2(g)", "rev-vdW-DF2": 6.67, "r²SCAN+rVV10": 7.3, "optB88-vdW": 6.91, "RPBE": 9.29, "range": "2.62 eV, 35% of their mean size (0.63 eV without RPBE)", "signs": "agree"}, "in_rev-vdW-DF2": {"bonded": "C to 3 Rh (×2); C to 1 Rh (×4); C to 2 Rh", "bonds_to_the_slab_Å": {"C1–Rh(s)": [1.94, 1.96, 2.11], "C2–Rh(s)": [2.19], "C4–Rh(s)": [2.05, 2.19], "C5–Rh(s)": [2.18], "C7–Rh(s)": [2.46], "C9–Rh(s)": [2.17], "C11–Rh(s)": [1.95, 1.97, 2.05]}, "own_bonds_Å": {"C1–C2": 1.43, "C2–C4": 1.44, "C4–C5": 1.45, "C5–C7": 1.42, "C7–C9": 1.45, "C9–C11": 1.43}, "bader_charge_e": -0.79, "bader_charges_e": {"C1": -0.33, "C2": -0.05, "C4": -0.16, "C5": -0.07, "C7": -0.05, "C9": -0.06, "C11": -0.32}, "work_function_eV": {"clean": 5.43, "with_it": 4.55}, "d_band_centre_of_the_bonded_atoms_when_clean_eV": -1.77, "largest_move_of_a_slab_atom_Å": 0.23, "wavenumbers_cm-1": "150 207 264 288 336 394 419 442 466 494 508 547 555 621 769 779 800 829 899 945 1048 1119 1148 1167 1184 1293 1329 1374 1416 3010 3013 3047 3075", "poses_and_their_eV_above_it_on_the_structures_mesh": [["C to 3 Rh (×2); C to 1 Rh (×4); C to 2 Rh", 0.0], ["C to 3 Rh (×2); C to 1 Rh (×3); C to 2 Rh", 0.07], ["C to 3 Rh (×2); C to 1 Rh (×4); C to 2 Rh", 0.35], ["C to 3 Rh (×2); C to 1 Rh (×3)", 0.66]], "structure_Å": "C1 0.00 0.00 1.23; C2 -0.22 1.10 2.12; H3 0.47 1.34 2.94; C4 -1.26 2.01 1.73; C5 -1.28 3.36 2.25; H6 -0.40 3.72 2.81; C7 -2.47 4.13 2.36; H8 -2.39 5.09 2.87; C9 -3.80 3.63 2.12; H10 -4.63 4.06 2.70; C11 -4.00 2.48 1.29; Rh(s) -1.35 -0.72 0.04; Rh(s) 1.45 -0.67 0.11; Rh(s) 0.12 1.74 0.05; Rh(s) -2.58 1.65 0.21; Rh(s) -1.28 4.13 0.21; Rh(s) -4.00 4.10 0.02; Rh(s) -5.35 1.69 0.12"}, "run_times": ["a search for a fragment's poses with the learned potential PET-MAD (75 atoms): 593 s on 16 vCPUs (AMD EPYC).", "relaxations with a learned potential, and not DFT (75 atoms): 15 s on one shared H100.", "rev-vdW-DF2 relaxation of a slab, 6 runs (64 to 75 atoms): 27 to 355 s each on 16 vCPUs (AMD EPYC, Intel Xeon).", "rev-vdW-DF2 single point on a slab, with a search for lower electronic states, 4 runs (64 to 75 atoms): 18 to 572 s each on 16 vCPUs (AMD EPYC).", "r²SCAN+rVV10 single point on a slab, with a search for lower electronic states, 2 runs (64 to 75 atoms): 101 to 196 s each on 16 vCPUs (AMD EPYC).", "optB88-vdW single point on a slab, with a search for lower electronic states, 2 runs (64 to 75 atoms): 40 to 85 s each on 16 vCPUs (AMD EPYC).", "RPBE single point on a slab, with a search for lower electronic states, 2 runs (64 to 75 atoms): 29 to 230 s each on 16 vCPUs (AMD EPYC, Intel Xeon).", "rev-vdW-DF2 force constants of an adsorbate by finite differences in the DFT code, 2 runs (75 atoms): 429 to 873 s each on 16 vCPUs (AMD EPYC, Intel Xeon)."]}